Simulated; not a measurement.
{"film": "amorphous In–Zn oxide (In:Zn = 2:1)", "defect": "an oxygen vacancy", "method": "Plane-wave PAW DFT in VASP 6.6.1, with the potentials In_d, Ga_d_GW, Zn, O and H, at 450 eV, in a periodic amorphous cell of about 72 metal atoms, made self-consistent at the one k-point (¼, ¼, ¼). Each run begins with a rough one in PBEsol, which in a charged cell gives a BRMIX warning, as it starts from neutral atoms. Every run is a single point at a structure that r²SCAN relaxed in our DFT code, in a cell that a learned potential had quenched. A defect's structure is a minimum from a search about one site. It needn't be the lowest there, nor its charge the stable one. The cell has one defect for about 100 O, and a uniform background cancels any charge. Its O are matched to the perfect film's by the least movement, which also names any vacant site, and a distance from the defect is from the nearest of that site and its H. The O K edge is the absorption of X-rays by one O's 1s electron, in the dipole approximation, as the mean of three polarisations. The cell is made self-consistent, without spin, with a whole 1s electron or half of one taken from that O and from the cell, in the meta-GGA r²SCAN or LAK. With that density held, the empty levels are found at four special k-points. A line's energy is its level, plus the cost in total energy of the whole hole in the same functional, plus one constant for each method, which puts crystalline ZnO's highest peak at 537.6 eV, the median of seven published spectra, which span 1.1 eV. Lines are Gaussians, 1 eV wide at half height, and there are no vibrations or excitations of a second electron. Everything is for 528 to 548 eV. The edge is where the cross-section first reaches 0.25 Mb, the mean energy is weighted by it, and a peak is a maximum that stands out by 3% of the highest. An initial-state shift is the depth of r²SCAN's 1s level with no hole, less the mean in the perfect cell. For that, the levels of the half of the atoms that lie furthest from the defect are aligned with the perfect cell's. The O is the hydroxyl's, or at a vacancy the one within 4 Å whose level the vacancy changes most, up or down. It's compared with the O at the same site of the perfect film. A film's spectrum would be the mean over all its O. In, Ga and Zn count as bonded to O within 2.65, 2.35 and 2.5 Å, and to H within 2.45, 2.2 and 2.25, and H to O within 1.3.", "film's_making": "The film is modelled by 8 cubic, periodic and stoichiometric cells of 168 atoms, with no surface and no hydrogen of their own. A learned potential cooled each from a melt, at 30 K/ps from 1,900 to 700 K, at no pressure. Most compositions were cooled more slowly, but those like this one then tend to crystallise. r²SCAN relaxed the cells to zero pressure, though a cube keeps a shear stress of about 1 GPa, and aged them: it put a vacancy (neutral, and +2) or a proton at each O, or a hydride beside each metal atom, relaxed, undid that and relaxed again, and kept any form that was over 0.04 eV lower with no O–O or metal–metal bond. A wider search can still find lower ones. A sputtered or ALD film isn't made so, and its structure may differ.", "known_errors": "At three sites in r²SCAN with a whole hole, a 3×3×3 mesh in place of the four k-points changed the cross-section by 1% on average, and moved the edge and peaks by at most 0.1 eV, though a faint peak can come or go. No larger cell was tried, and no second code has repeated a spectrum.", "lab_check": "Six measured peaks of crystalline β-Ga₂O₃, In₂O₃ and Mg(OH)₂ were compared with our nearest ones. On the scale that we had fixed beforehand, from the highest peaks of ZnO and MgO, r²SCAN's with a whole hole were 1.0 eV off on average, or 30% of the peaks' spacing, which misses our bar of 15%. That matched different peaks of MgO, so after seeing the spectra we set the scale here on ZnO alone. On it the miss is 0.5 eV (15%) with a whole hole in either functional, which is no fresh test. Half a hole does as well on the oxides, but gives no separate first peak in the hydroxide. The heights weren't checked, and we found no measured spectrum of a film like these or of a defect.", "series": "O K edges: oxygen vacancies in amorphous In–Zn oxide (In:Zn = 2:1)", "cell": {"name": "cell 4, site 95", "atoms_with_no_defect": "In48 Zn24 O96", "side_Å": 13.02, "film's_density_g/cm³": 6.48}, "charge": "0", "metals_about_the_vacant_site_in_the_perfect_film": "In3", "atoms_within_4_Å_of_the_defect_or_described_below,_by_their_numbers_in_this_cell,_xyz_in_Å": "the vacant site: 0.00 0.00 0.00; In 26: 0.07 -1.53 0.28; In 45: -1.23 1.38 -0.71; In 14: 1.89 1.36 0.36; O 108: 0.56 2.37 -0.92; O 116: -2.33 1.28 1.10; O 89: 2.83 -0.46 0.59; O 151: 0.90 1.65 2.27; O 141: 0.75 -1.82 2.27; Zn 68: -2.91 -0.57 0.94; O 154: 1.11 -2.69 -1.20; O 99: -2.77 -1.47 -0.93; O 88: -2.21 1.00 -2.49; In 2: 0.90 -0.10 3.39; O 158: -0.95 -3.51 0.52; In 22: -1.14 2.23 2.70; O 109: -1.23 0.32 3.73; O 161: 3.33 1.73 -1.28; Zn 62: -2.32 -1.26 -3.00", "about_this_form": ["In r²SCAN this form's highest filled level lies 0.3 to 0.7 eV under the conduction edge. "], "O": "atom 154", "is": "the most changed O within 4 Å", "neighbours_(and_how_many_O_each_metal_has)": "In at 2.10 Å (5 O), In at 2.15 Å (3 O), In at 2.20 Å (6 O)", "from_the_defect_Å": 3.15, "in_the_perfect_film": "In at 2.08 Å (6 O), In at 2.12 Å (5 O), In at 2.14 Å (5 O)", "moved_from_there_Å": 0.37, "initial-state_shift_in_r²SCAN_eV": 0.08, "of_which_the_change_from_the_perfect_film_eV": 0.72, "absorption_in_the_perfect_film": {"cross-section_in_Mb_at_every_0.5_eV_from_528_eV": {"r²SCAN, whole hole": "0.00 0.00 0.00 0.01 0.03 0.09 0.22 0.41 0.70 0.99 1.03 0.82 0.58 0.52 0.55 0.58 0.57 0.56 0.54 0.53 0.60 0.66 0.67 0.67 0.65 0.57 0.49 0.43 0.44 0.46 0.40 0.32 0.28 0.28 0.30 0.32 0.34 0.35 0.36 0.36 0.36", "r²SCAN, half a hole": "0.00 0.00 0.01 0.03 0.08 0.15 0.25 0.41 0.68 0.97 1.11 0.95 0.72 0.66 0.68 0.69 0.67 0.65 0.62 0.65 0.71 0.75 0.79 0.86 0.80 0.68 0.58 0.56 0.60 0.56 0.45 0.38 0.36 0.35 0.35 0.37 0.39 0.40 0.41 0.40 0.38", "LAK, whole hole": "0.00 0.00 0.00 0.01 0.03 0.10 0.23 0.42 0.71 0.98 1.00 0.81 0.60 0.55 0.57 0.57 0.54 0.53 0.51 0.50 0.56 0.64 0.64 0.63 0.61 0.56 0.48 0.42 0.43 0.44 0.38 0.31 0.28 0.28 0.29 0.32 0.34 0.34 0.35 0.35 0.35"}, "peaks_in_eV_(and_Mb)": {"r²SCAN, whole hole": "532.8 (1.05), 535.7 (0.58), 539.6 (0.67)", "r²SCAN, half a hole": "533.0 (1.11), 539.5 (0.86), 542.1 (0.60), 547.0 (0.41)", "LAK, whole hole": "532.8 (1.03), 538.8 (0.65)"}, "edge_eV": {"r²SCAN, whole hole": 531.1, "r²SCAN, half a hole": 531.0, "LAK, whole hole": 531.07}, "mean_energy_eV": {"r²SCAN, whole hole": 538.22, "r²SCAN, half a hole": 538.31, "LAK, whole hole": 538.16}}, "absorption_with_the_defect": {"cross-section_in_Mb_at_every_0.5_eV_from_528_eV": {"r²SCAN, whole hole": "0.00 0.00 0.00 0.01 0.05 0.13 0.29 0.54 0.81 1.01 0.90 0.70 0.60 0.62 0.64 0.63 0.63 0.64 0.64 0.63 0.61 0.58 0.51 0.46 0.43 0.40 0.36 0.35 0.37 0.38 0.36 0.32 0.29 0.29 0.32 0.33 0.33 0.37 0.38 0.40 0.43", "r²SCAN, half a hole": "0.00 0.00 0.02 0.05 0.11 0.21 0.37 0.55 0.86 1.11 1.00 0.82 0.74 0.73 0.77 0.78 0.77 0.77 0.78 0.79 0.79 0.72 0.63 0.57 0.52 0.46 0.44 0.45 0.47 0.45 0.40 0.35 0.32 0.35 0.35 0.35 0.37 0.39 0.41 0.44 0.47", "LAK, whole hole": "0.00 0.00 0.00 0.01 0.05 0.13 0.31 0.56 0.83 1.01 0.88 0.67 0.57 0.61 0.64 0.63 0.60 0.60 0.62 0.61 0.58 0.56 0.49 0.44 0.41 0.39 0.36 0.34 0.36 0.38 0.34 0.31 0.29 0.28 0.30 0.32 0.33 0.36 0.38 0.40 0.44"}, "peaks_in_eV_(and_Mb)": {"r²SCAN, whole hole": "532.6 (1.01), 537.2 (0.64), 542.4 (0.38)", "r²SCAN, half a hole": "532.5 (1.11), 537.8 (0.79)", "LAK, whole hole": "532.5 (1.01), 535.0 (0.64), 537.2 (0.62), 542.4 (0.38)"}, "edge_eV": {"r²SCAN, whole hole": 530.9, "r²SCAN, half a hole": 530.63, "LAK, whole hole": 530.87}, "mean_energy_eV": {"r²SCAN, whole hole": 537.99, "r²SCAN, half a hole": 537.9, "LAK, whole hole": 537.95}}, "change_from_the_perfect_film_eV": {"edge": {"r²SCAN, whole hole": -0.19, "r²SCAN, half a hole": -0.37, "LAK, whole hole": -0.21}, "mean energy": {"r²SCAN, whole hole": -0.23, "r²SCAN, half a hole": -0.42, "LAK, whole hole": -0.21}}, "run_times": ["r²SCAN ground state, with core levels and field gradients, in VASP, 2 runs (167 to 168 atoms): 670 to 707 s each on 16 vCPUs (AMD EPYC).", "r²SCAN single point with a core hole, and its absorption at that density, in VASP, 2 runs (167 to 168 atoms): 1,848 to 2,088 s each on 16 vCPUs (AMD EPYC, Intel Xeon).", "r²SCAN single point with half a core hole, and its absorption at that density, in VASP, 2 runs (167 to 168 atoms): 2,034 to 2,054 s each on 16 vCPUs (AMD EPYC).", "LAK single point with a core hole, and its absorption at that density, in VASP, 2 runs (167 to 168 atoms): 2,056 to 2,865 s each on 16 vCPUs (AMD EPYC, Intel Xeon).", "LAK ground state, with core levels and field gradients, in VASP, 2 runs (167 to 168 atoms): 777 to 789 s each on 16 vCPUs (Intel Xeon)."]}